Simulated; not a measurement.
{"property": "hyperfine couplings of a paramagnetic defect, as ESR and ENDOR would see them", "host": "rutile GeO₂", "formula": "GeO2", "defect": "As on a site of Ge next to Si on a site of Ge", "symbol": "As_Ge–Si_Ge", "charge": 0, "spin_S": "1/2", "method": "Every coupling is calculated by DFT, and not measured, in the plane-wave PAW program VASP 6.6.1 (a patched build), with the tensors as in Szász, Hornos, Marsman and Gali (Phys. Rev. B 88, 075202). Each is under its method's name: the screened hybrid HSE06; DD-PBE0, an unscreened hybrid with a share of 1/ε∞ = 0.249 of exact exchange (with ε∞ from r²SCAN in our DFT code); the meta-GGA r²SCAN; or the GGA PBEsol. With less exact exchange a trapped carrier tends to spread further. The cell has 144 sites, on r²SCAN's lattice from our DFT code, with one mean-value k-point, a cutoff of 400 eV and the PAW files As_GW, Ge_d_GW, O and Si_GW. The starting structure and the spin came from an earlier search over sites, shapes and spins, in r²SCAN and HSE06 in our DFT code. HSE06 relaxed it at that spin, aiming at forces under 0.05 eV/Å. Each method was then made self-consistent at that one structure and spin, from HSE06's orbitals. To show the one k-point's error, which is probably smaller in the hybrids, PBEsol was also run on a 2×2×2 Monkhorst–Pack mesh. The contact term includes VASP's perturbative term for the core's polarisation at O, which VASP finds with a GGA's potential in every method. It leaves out the frozen core's polarisation at As, Ge and Si. The calculation is scalar-relativistic, with no spin–orbit coupling, and so has no g shift and no orbital term. It has no vibrations either. Nuclear spins, moments and abundances are from EasySpin's table, after Stone (IAEA INDC(NDS)-0658 and 0650).", "lab_check": "For nuclei other than transition-metal guests' own, the method passed its check against 73 measured couplings of 45 centres: HSE06's median error in a coupling's size was 7%, with 65 within 30%. DD-PBE0's was 7%, r²SCAN's 10% and PBEsol's 19%. HSE06's median error in 16 measured quadrupole couplings' sizes was 8%, and 58 of 71 centres had the point group of their source's model. Signs weren't checked, and many of the measured values were read from abstracts or from others' tables. Another 8 measured centres have no finished calculation.", "known_error": "In tests in HSE06 on a few centres, the largest coupling of the atom with the most spin changed by up to 7% in a cell twice as large (5 centres, in SiC, AlN, Si₃N₄ and HfO₂), by up to 3% with a higher cutoff and finer grids (9 centres), and by under 1% when relaxed further (10). In the first two of those tests, weaker couplings changed by up to 11% and 6%. All of those were at the Γ point. For five more centres in smaller cells of InGaZnO₄, In₂O₃ and ZnO, three of them at a mean-value point, the higher cutoff and finer grids changed none by over 4%. In narrower gaps the spin reaches further, and the errors are larger: for Se⁺ in Si, in PBEsol, 512 sites on a mesh changed the nearest Si's coupling by about 20%, and a weaker one by over a factor of two. Each PAW file was tested on a few small radicals or free ions, against all-electron X2C in PySCF in the same functional, with the coupling's operator by our own code. Each isotope below has VASP's error in a for the worst test with s-like spin, and for the worst with pure p or d spin, whose a comes from polarisation alone, where there was such a test. Those errors are percentages of the all-electron HSE06 value, and a positive one lies on the side away from zero. With p or d spin, much of r²SCAN's and PBEsol's difference from HSE06 in a is this error in the core's treatment, so b and the atoms' spins compare the functionals more fairly. The field gradients weren't tested in that way. Quadrupole couplings of B, Zn, Ga, Ge and In may be somewhat off. Searching 61 defects again, with three times the random moves, found a lower state at 7 of their 183 stable charges (4%).", "definitions": "Couplings are for H = S·A·I, with the state's whole spin S, and include the sign of the isotope's magnetic moment. The isotropic part a is the contact term. The axial part b is half of the dipolar principal value of largest size, so an axial tensor has a + 2b along its axis and a − b across it. At g = 2, 28.0 MHz splits a line by 1 mT. Vzz is the electric field gradient's principal value of largest size, and η is |Vxx − Vyy|/|Vzz|. In the methods other than HSE06, b and Vzz are from the principal values whose axes lie nearest to HSE06's. An atom's spin is the net spin, in electrons, of all the space that is nearer to it than to any other atom, so a vacancy's is shared among its neighbours. The parts by angular momentum are those within its PAW sphere, which misses much of a diffuse orbital and can take in some of a neighbour's. Places are in Å from the defect's middle. They and the axes are in the Cartesian frame of the primitive cell below. A small v is a vacancy.", "notes": ["In the search this charge was never the lowest, at any Fermi level in the gap, so it would be seen only out of equilibrium, as after light or irradiation."], "structure_in_HSE06": {"in_words": "One As lies on a 6-fold site of Ge, with 6 O at 1.94 to 1.95 Å. One Si lies on a 6-fold site of Ge, with 6 O at 1.78 to 1.86 Å. Those two atoms are 2.86 Å apart.", "atoms_as_element_x_y_z_spin": ["As 0.00 0.00 -1.43 0.28", "Si 0.00 0.00 1.43 0.01", "O 0.84 -0.84 0.11 0.10", "O 0.83 -0.83 2.77 0.00", "O -0.83 0.83 2.77 0.00", "O -0.84 0.84 0.10 0.10", "O 1.31 1.31 1.41 0.00", "O -1.31 -1.31 1.41 0.00", "O -1.38 -1.38 -1.47 0.07", "O -0.87 0.87 -2.95 0.10", "O 1.38 1.38 -1.47 0.07", "O 0.87 -0.87 -2.95 0.10"]}, "spin_on_all_atoms_by_element": {"HSE06": {"As": 0.28, "Ge": 0.07, "O": 0.64, "Si": 0.01}, "DD-PBE0": {"As": 0.28, "Ge": 0.06, "O": 0.65, "Si": 0.01}, "r²SCAN": {"As": 0.27, "Ge": 0.09, "O": 0.63, "Si": 0.01}, "PBEsol": {"As": 0.24, "Ge": 0.12, "O": 0.64, "Si": 0.01}, "PBEsol on the mesh": {"As": 0.24, "Ge": 0.11, "O": 0.64, "Si": 0.01}}, "isotopes": {"⁷⁵As": {"I": "3/2", "γ/2π_MHz/T": 7.315, "Q_barn": 0.314, "natural_abundance_percent": 100.0, "tests_on_radicals": {"with s-like spin": {"all_electron_a_in_HSE06_MHz": 1127, "VASP's_error_percent": {"HSE06": 2, "r²SCAN": -3, "PBEsol": 3}}, "with pure p spin": {"all_electron_a_in_HSE06_MHz": -25.0, "VASP's_error_percent": {"HSE06": 43, "r²SCAN": 218, "PBEsol": -30}}, "VASP's_error_in_b_in_HSE06_percent": 1}}, "²⁹Si": {"I": "1/2", "γ/2π_MHz/T": -8.465, "natural_abundance_percent": 4.6832, "tests_on_radicals": {"with s-like spin": {"all_electron_a_in_HSE06_MHz": -416, "VASP's_error_percent": {"HSE06": 1, "r²SCAN": -5, "PBEsol": 2}}, "with pure p spin": {"all_electron_a_in_HSE06_MHz": -145, "VASP's_error_percent": {"HSE06": 3, "r²SCAN": -15, "PBEsol": 8}}, "VASP's_error_in_b_in_HSE06_percent": -1}}, "¹⁷O": {"I": "5/2", "γ/2π_MHz/T": -5.774, "Q_barn": -0.0256, "natural_abundance_percent": 0.038, "tests_on_radicals": {"with s-like spin": {"all_electron_a_in_HSE06_MHz": -275, "VASP's_error_percent": {"HSE06": 3, "r²SCAN": 15, "PBEsol": 6}}, "with pure p spin": {"all_electron_a_in_HSE06_MHz": -58.8, "VASP's_error_percent": {"HSE06": 5, "r²SCAN": 69, "PBEsol": 19}}, "VASP's_error_in_b_in_HSE06_percent": 2}}, "⁷³Ge": {"I": "9/2", "γ/2π_MHz/T": -1.49, "Q_barn": -0.19, "natural_abundance_percent": 7.73, "tests_on_radicals": {"with s-like spin": {"all_electron_a_in_HSE06_MHz": -209, "VASP's_error_percent": {"HSE06": -3, "r²SCAN": -4, "PBEsol": 0}}, "with pure p spin": {"all_electron_a_in_HSE06_MHz": -60.2, "VASP's_error_percent": {"HSE06": -12, "r²SCAN": -18, "PBEsol": 1}}, "VASP's_error_in_b_in_HSE06_percent": -1}}}, "about_the_shells": "No symmetry was imposed on the runs. The approximate point group has those of the crystal's operations that keep the nearby atoms within 0.07 Å (0.2 Å in a flexible network, if its bonds match), and the main spins and their couplings within 15%, in HSE06 or on a mesh if one was run. Spins and tensors are averaged over it, since the supercell and its k-point often have less symmetry than the defect. Where they split like nuclei by more than that, the group found is too low. A shell is the nuclei of one element that lie about as far from the defect's middle and whose principal values match within about 5% of the largest, by symmetry or by chance. Its values are their mean, and its place, neighbours and axis are those of one of them. Only the defect's own atoms, those with the most spin and the most strongly coupled are given, and none that lies nearly as close to the defect's image in the next cell. The values are for one frozen structure, whose spin can be gathered on fewer atoms than ESR finds. A real centre that hops or tunnels between like distortions shows their average, and one on another of the host's sites may differ.", "approximate_point_group": "C2v", "shells": [{"nucleus": "⁷⁵As", "count": 1, "role": "the defect's own and the one with the most spin in HSE06", "place_Å": "0.00 0.00 -1.43", "neighbours": "6 O at 1.94 to 1.95 Å", "spin_on_each_atom": {"HSE06": 0.285, "DD-PBE0": 0.284, "r²SCAN": 0.269, "PBEsol": 0.237, "PBEsol on the mesh": 0.245}, "spin_in_its_sphere_in_HSE06": {"s": 0.321, "p": -0.012, "d": -0.002}, "isotropic_a_MHz": {"HSE06": 8186, "DD-PBE0": 8204, "r²SCAN": 7365, "PBEsol": 6327, "PBEsol on the mesh": 6537}, "axial_b_MHz": {"HSE06": -3.8, "DD-PBE0": -3.81, "r²SCAN": -4.03, "PBEsol": -1.89, "PBEsol on the mesh": -1.86}, "principal_values_in_HSE06_MHz": [8192, 8188, 8179], "quadrupole_coupling_eQVzz/h_MHz": {"HSE06": -25.5, "DD-PBE0": -25.6, "r²SCAN": -21.3, "PBEsol": -22.0, "PBEsol on the mesh": -21.2}, "η_in_HSE06": 0.63}, {"nucleus": "²⁹Si", "count": 1, "role": "the defect's own", "place_Å": "0.00 0.00 1.43", "from_the_nearest_atom_with_the_most_spin_Å": 2.86, "neighbours": "6 O at 1.78 to 1.86 Å", "spin_on_each_atom": {"HSE06": 0.005, "DD-PBE0": 0.005, "r²SCAN": 0.005, "PBEsol": 0.007, "PBEsol on the mesh": 0.006}, "spin_in_its_sphere_in_HSE06": {"s": 0.002, "p": -0.001, "d": 0.003}, "isotropic_a_MHz": {"HSE06": -17.8, "DD-PBE0": -17.7, "r²SCAN": -22.4, "PBEsol": -29.2, "PBEsol on the mesh": -26.0}, "axial_b_MHz": {"HSE06": 0.26, "DD-PBE0": 0.26, "r²SCAN": 0.25, "PBEsol": 0.28, "PBEsol on the mesh": 0.29}, "principal_values_in_HSE06_MHz": [-18.3, -17.8, -17.3]}, {"nucleus": "¹⁷O", "count": 2, "place_Å": "-1.38 -1.38 -1.47", "from_the_nearest_atom_with_the_most_spin_Å": 1.95, "neighbours": "2 Ge at 1.86 to 1.88 Å and 1 As at 1.95 Å", "spin_on_each_atom": {"HSE06": 0.073, "DD-PBE0": 0.074, "r²SCAN": 0.067, "PBEsol": 0.061, "PBEsol on the mesh": 0.065}, "spin_in_its_sphere_in_HSE06": {"s": 0.013, "p": 0.054}, "isotropic_a_MHz": {"HSE06": -116, "DD-PBE0": -116, "r²SCAN": -114, "PBEsol": -100, "PBEsol on the mesh": -101}, "core's_part_of_a_in_HSE06_MHz": 7.22, "axial_b_MHz": {"HSE06": -11.3, "DD-PBE0": -11.4, "r²SCAN": -10.3, "PBEsol": -8.64, "PBEsol on the mesh": -9.28}, "principal_values_in_HSE06_MHz": [-138, -105, -104], "axis_of_b_in_HSE06": "0.71 0.71 0.01", "quadrupole_coupling_eQVzz/h_MHz": {"HSE06": 8.15, "DD-PBE0": 8.14, "r²SCAN": 8.07, "PBEsol": 8.0, "PBEsol on the mesh": 7.97}, "η_in_HSE06": 0.19}, {"nucleus": "¹⁷O", "count": 2, "place_Å": "-0.87 0.87 -2.95", "from_the_nearest_atom_with_the_most_spin_Å": 1.95, "neighbours": "2 Ge at 1.87 to 1.90 Å and 1 As at 1.95 Å", "spin_on_each_atom": {"HSE06": 0.098, "DD-PBE0": 0.098, "r²SCAN": 0.091, "PBEsol": 0.083, "PBEsol on the mesh": 0.085}, "spin_in_its_sphere_in_HSE06": {"s": 0.012, "p": 0.077}, "isotropic_a_MHz": {"HSE06": -105, "DD-PBE0": -105, "r²SCAN": -105, "PBEsol": -88.7, "PBEsol on the mesh": -90.7}, "core's_part_of_a_in_HSE06_MHz": 11.6, "axial_b_MHz": {"HSE06": -16.0, "DD-PBE0": -16.1, "r²SCAN": -14.8, "PBEsol": -12.7, "PBEsol on the mesh": -13.1}, "principal_values_in_HSE06_MHz": [-137, -89.0, -88.6], "axis_of_b_in_HSE06": "0.38 -0.38 0.84", "quadrupole_coupling_eQVzz/h_MHz": {"HSE06": 8.36, "DD-PBE0": 8.34, "r²SCAN": 8.29, "PBEsol": 8.23, "PBEsol on the mesh": 8.18}, "η_in_HSE06": 0.07}, {"nucleus": "¹⁷O", "count": 2, "place_Å": "0.84 -0.84 0.11", "from_the_nearest_atom_with_the_most_spin_Å": 1.95, "neighbours": "1 Si at 1.78 Å, 1 Ge at 1.93 Å and 1 As at 1.95 Å", "spin_on_each_atom": {"HSE06": 0.102, "DD-PBE0": 0.102, "r²SCAN": 0.095, "PBEsol": 0.087, "PBEsol on the mesh": 0.089}, "spin_in_its_sphere_in_HSE06": {"s": 0.01, "p": 0.083}, "isotropic_a_MHz": {"HSE06": -88.3, "DD-PBE0": -88.4, "r²SCAN": -88.5, "PBEsol": -71.9, "PBEsol on the mesh": -73.5}, "core's_part_of_a_in_HSE06_MHz": 12.9, "axial_b_MHz": {"HSE06": -17.2, "DD-PBE0": -17.3, "r²SCAN": -16.0, "PBEsol": -13.8, "PBEsol on the mesh": -14.2}, "principal_values_in_HSE06_MHz": [-123, -71.4, -70.8], "axis_of_b_in_HSE06": "0.33 -0.33 0.88", "quadrupole_coupling_eQVzz/h_MHz": {"HSE06": 7.84, "DD-PBE0": 7.83, "r²SCAN": 7.78, "PBEsol": 7.66, "PBEsol on the mesh": 7.61}, "η_in_HSE06": 0.09}, {"nucleus": "¹⁷O", "count": 2, "place_Å": "-3.07 -3.07 -1.47", "from_the_nearest_atom_with_the_most_spin_Å": 4.34, "neighbours": "3 Ge at 1.88 to 1.90 Å", "spin_on_each_atom": {"HSE06": 0.009, "DD-PBE0": 0.009, "r²SCAN": 0.009, "PBEsol": 0.01, "PBEsol on the mesh": 0.012}, "spin_in_its_sphere_in_HSE06": {"s": 0.002, "p": 0.006}, "isotropic_a_MHz": {"HSE06": -19.3, "DD-PBE0": -19.1, "r²SCAN": -22.5, "PBEsol": -24.2, "PBEsol on the mesh": -22.3}, "core's_part_of_a_in_HSE06_MHz": 0.59, "axial_b_MHz": {"HSE06": -1.3, "DD-PBE0": -1.3, "r²SCAN": -1.28, "PBEsol": -1.26, "PBEsol on the mesh": -1.62}, "principal_values_in_HSE06_MHz": [-21.9, -18.0, -17.9], "axis_of_b_in_HSE06": "0.71 0.71 -0.03", "quadrupole_coupling_eQVzz/h_MHz": {"HSE06": 8.02, "DD-PBE0": 8.01, "r²SCAN": 7.86, "PBEsol": 7.82, "PBEsol on the mesh": 7.82}, "η_in_HSE06": 0.08}, {"nucleus": "⁷³Ge", "count": 1, "place_Å": "0.00 0.00 -4.36", "from_the_nearest_atom_with_the_most_spin_Å": 2.93, "neighbours": "6 O at 1.87 to 1.92 Å", "spin_on_each_atom": {"HSE06": 0.007, "DD-PBE0": 0.007, "r²SCAN": 0.008, "PBEsol": 0.01, "PBEsol on the mesh": 0.009}, "spin_in_its_sphere_in_HSE06": {"s": 0.006, "p": -0.001, "d": 0.002}, "isotropic_a_MHz": {"HSE06": -21.6, "DD-PBE0": -21.5, "r²SCAN": -29.0, "PBEsol": -33.6, "PBEsol on the mesh": -31.1}, "axial_b_MHz": {"HSE06": 0.04, "DD-PBE0": 0.04, "r²SCAN": 0.04, "PBEsol": 0.06, "PBEsol on the mesh": 0.06}, "principal_values_in_HSE06_MHz": [-21.7, -21.6, -21.5], "quadrupole_coupling_eQVzz/h_MHz": {"HSE06": 17.9, "DD-PBE0": 17.9, "r²SCAN": 16.6, "PBEsol": 16.2, "PBEsol on the mesh": 16.0}, "η_in_HSE06": 0.95}, {"nucleus": "⁷³Ge", "count": 2, "place_Å": "2.22 2.22 -2.91", "from_the_nearest_atom_with_the_most_spin_Å": 3.48, "neighbours": "6 O at 1.86 to 1.91 Å", "spin_on_each_atom": {"HSE06": 0.005, "DD-PBE0": 0.005, "r²SCAN": 0.006, "PBEsol": 0.007, "PBEsol on the mesh": 0.007}, "spin_in_its_sphere_in_HSE06": {"s": 0.005, "p": 0.001, "d": 0.001}, "isotropic_a_MHz": {"HSE06": -17.2, "DD-PBE0": -17.0, "r²SCAN": -23.0, "PBEsol": -26.1, "PBEsol on the mesh": -24.8}, "axial_b_MHz": {"HSE06": -0.28, "DD-PBE0": -0.28, "r²SCAN": -0.25, "PBEsol": -0.22, "PBEsol on the mesh": -0.24}, "principal_values_in_HSE06_MHz": [-17.7, -16.9, -16.9], "axis_of_b_in_HSE06": "-0.40 -0.40 0.83", "quadrupole_coupling_eQVzz/h_MHz": {"HSE06": 18.4, "DD-PBE0": 18.4, "r²SCAN": 16.9, "PBEsol": 16.3, "PBEsol on the mesh": 16.5}, "η_in_HSE06": 0.63}], "agreement_between_methods": {"about": "Each is against HSE06. The overlap is 1 − Σ|s − s′|/Σ(|s| + |s′|) over all atoms, and is 1 where their spins are the same. The counts and the mean are over the shells above that have a principal value of 5 MHz or more in HSE06, and the mean is of the changes' sizes, in the principal value whose axis lies nearest to that of HSE06's largest. DD-PBE0 has nearly HSE06's share of exact exchange in this host, so their agreement is little test.", "DD-PBE0": {"overlap_of_the_atoms'_spins": 1.0, "shells_with_the_same_sign_of_a": "8 of 8", "same_strongest_shell": true, "mean_change_in_the_largest_principal_value_percent": 0}, "r²SCAN": {"overlap_of_the_atoms'_spins": 0.94, "shells_with_the_same_sign_of_a": "8 of 8", "same_strongest_shell": true, "mean_change_in_the_largest_principal_value_percent": 15}, "PBEsol": {"overlap_of_the_atoms'_spins": 0.87, "shells_with_the_same_sign_of_a": "8 of 8", "same_strongest_shell": true, "mean_change_in_the_largest_principal_value_percent": 33}}, "host_crystal": {"space_group": "P4_2/mnm", "primitive_cell_Å": ["0.0000 0.0000 2.8701", "4.4116 0.0000 0.0000", "0.0000 4.4116 0.0000"], "supercell_matrix": [[3, 0, 2], [-3, 2, 0], [-3, 0, 2]], "nearest_image_Å": 12.3}, "run_times": ["a rough start in PBEsol or PBEsol+U, an HSE06 relaxation, and the couplings in HSE06 and then in the three other methods, and in PBEsol on a mesh, in VASP (144 atoms): 5,643 s on 16 vCPUs (Intel Xeon)."]}